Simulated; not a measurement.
{"formula": "Sc2TeS", "space_group": "R3m", "property": "band gap", "method": {"name": "HSE06, without phonons or spin–orbit coupling, but for the values that name the coupling", "program": "dft", "known_error": "In our tests HSE06 closed several narrow gaps, of up to 0.3 eV, and an optical one of 0.75 eV. A zero can also be false where the real crystal has a lower symmetry."}, "notes": ["The calculation keeps the crystal's symmetry, so it could miss a gap that needs orbitals or charges to order, or atoms to pair."], "caution": "The crystal's structure or ground state is in some doubt; see the notes after the results.", "structure": {"cell": {"a": 3.809, "c": 20.165}, "sites": [["Sc", "3a", 0, 0, 0], ["Sc", "3a", 0, 0, 0.197], ["Te", "3a", 0, 0, 0.4306], ["S", "3a", 0, 0, 0.6013]], "relaxed_in": "r²SCAN", "starting_structure": "a calculated one from the Alexandria database"}, "values": {"band_gap_eV": 0.0, "band_gap_with_spin_orbit_eV": 0.0}, "ground_state": {"method": "r²SCAN", "program": "dft", "energy_above_hull_meV_per_atom": 41, "band_gap_eV": 0.0, "band_gap_with_spin_orbit_eV": 0.0, "magnetic_order": "none"}, "notes_on_the_results": {"notes": ["The valence and conduction bands overlap, by at least 0.24 eV.", "When HSE06 is made self-consistent with spin–orbit coupling, any gap is still under 0.05 eV.", "The remaining notes are on the crystal's structure and ground state.", "The crystal lies 41 meV per atom above another structure of this formula, one built by analogy with a form of Sc₂CTe, in space group P6_3/mmc.", "The ground state's bands, in r²SCAN, touch or overlap only slightly, and that functional can close a real gap."]}, "run_times": {"this_property": ["HSE06 single point with band energies (4 atoms, 196 k-points, bands at 6 k-points): 34 s on 16 vCPUs (AMD EPYC).", "HSE06+SOC single point with band energies (4 atoms, 196 k-points, bands at 2 k-points): 2.3 min on 16 vCPUs (AMD EPYC).", "Together these used 45 vCPU-minutes."]}}